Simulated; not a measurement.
{"material": "amorphous SiO₂/largely crystalline HfO₂ with an oxide layer of 75% Rb and 25% Ge", "family": "dipole layers between amorphous silica and largely crystalline hafnia", "design": {"dopant": "Rb", "codopant": "Ge", "share": 25}, "added_cations_1e14_per_cm2": {"Ge": 1.81, "Rb": 5.44}, "method": "Learned potentials made this structure. NEP89 quenched the two films, and PET-MAD relaxed them, and then, with every mass set to 25 u, melted the middle of the stack at 5000 K, held it at 3200 K for 4.5 ps, cooled it to 1400 K in 9 ps and then to 100 K, and relaxed it. r²SCAN at 500 eV (PAW, Γ point, dipole correction) then relaxed it for up to 12 steps, towards 0.12 eV/Å. Atoms tagged 0 stayed where the potentials put them, and those tagged 2 moved as one body. The undoped stacks' and crystalline oxides' values were calculated beforehand in the DFT code, with the same PAW files. A threshold shift is the vacuum step of a blank, which is the same stack with a layer of HfO₂, less this stack's.", "check_against_measurements": "This method missed its check: for six elements, differences between mean shifts were 0.32 V off, where 0.25 was allowed and predicting no change gives 0.44. That supports a large change's direction, and not its size. The other quantities are unchecked. No measured shift was compared for Ge. No measured shift was compared for Rb.", "limits": "There is no silicon channel, gate metal or fixed charge, and the layer was put at the interface by hand. The potentials have no explicit long-range electrostatics. PET-MAD's energies favour large dipoles more than r²SCAN's do, so it probably exaggerates differences between layers. The slab's free faces can set its gap. The melt's height is fixed by an assumed volume for each oxide, which the added thickness mostly repeats.", "note": "This is one small glass. Its step scatters from glass to glass by 0.6 to 1.2 V, depending on the layer, so only the mean of many is a prediction. A state's shares are as the DFT code divides it among the atoms, and another division would give other shares.", "zero_of_the_shifts": "The blank only adds HfO₂ to HfO₂, which should shift nothing, yet its vacuum step lies 0.26 ± 0.05 V from that of the stack with no layer, for an unknown cause. So the zero of these shifts is unsure by about that much, and those from the blank were mostly more negative than the measured ones.", "threshold_shift_of_all_cells_V": {"mean": -1.638, "standard_error": 0.102, "cells": 123, "mean_from_the_stack_with_no_layer": -1.373}, "r2SCAN": {"vacuum_step_hafnia_less_silica_eV": 0.73, "slab_gap_eV": 3.211, "highest_filled_state_shares": {"O": 0.95, "Si": 0.0, "Hf": 0.04, "Rb": 0.01, "Ge": 0.0}, "lowest_empty_state_shares": {"O": 0.67, "Si": 0.26, "Hf": 0.0, "Rb": 0.05, "Ge": 0.01}, "threshold_shift_V": -2.153, "largest_force_left_eV_per_angstrom": 0.064, "dopants": {"Ge": {"effective_coordination_number": 3.92, "oxygen_bond_angstrom": 1.757, "share_of_its_oxygens_on_Si": 0.25, "share_of_its_oxygens_on_Hf": 0.62}, "Rb": {"effective_coordination_number": 5.79, "oxygen_bond_angstrom": 2.915, "share_of_its_oxygens_on_Si": 0.47, "share_of_its_oxygens_on_Hf": 0.5}}, "Si_O_Si_bridges": 46, "oxygens_on_one_Si": 4, "O_O_bonds": 0}, "structure_from_the_learned_potentials": {"cell_angstrom": [10.5, 10.5, 29.0], "elements": "O O Si O O O O O O Si Si O Si Si Si O O O Si O O O Si O O O Si Si O O Si O O O Si O Si O O Si O O O O O Si O Si O Si Si O O Si Si Si O O O O O Si O O O O Si Si O O O O Hf Hf O Hf O O Hf O Hf O O Hf Hf O Hf O Hf O O O O O O Hf O O O O O Hf O Hf O O Hf Hf O O Hf O O O O O O O O O Hf O O O O Hf O O Hf Hf Hf O O Hf O Hf Hf O O O O O Hf O O Rb O Rb Ge O Rb Rb Ge O O O O Rb Rb", "tags": "100001000111110101000100000111101001000111011101100111001001000100101010111212121111222121222211111122111121212122212122121122121111222222221122111111111111111", "positions_angstrom": [[5.143, 4.5, 10.005], [2.27, 1.735, 8.226], [4.449, 5.534, 6.029], [8.019, 7.15, 5.036], [8.524, 3.012, 6.261], [0.033, 5.129, 10.323], [5.318, 6.712, 5.288], [0.569, 9.319, 8.476], [6.514, 10.289, 7.526], [2.97, 0.787, 9.441], [1.756, 7.965, 11.56], [5.68, 8.597, 9.477], [0.044, 2.739, 12.355], [1.572, 0.188, 12.267], [6.81, 8.898, 8.344], [8.981, 2.768, 12.853], [5.598, 1.404, 5.663], [8.32, 9.038, 8.994], [6.651, 0.181, 5.928], [6.735, 7.722, 7.234], [9.37, 0.597, 7.68], [2.572, 10.395, 13.496], [8.494, 4.187, 7.373], [1.124, 5.967, 8.152], [9.398, 8.479, 6.727], [2.342, 7.92, 7.005], [1.857, 1.486, 6.639], [9.68, 3.779, 9.987], [4.399, 1.193, 10.186], [1.77, 6.688, 12.567], [7.528, 3.159, 12.041], [7.057, 4.287, 8.074], [3.585, 4.794, 12.294], [2.818, 5.676, 5.935], [5.484, 4.293, 8.418], [0.979, 3.999, 12.818], [4.62, 2.615, 6.161], [8.17, 0.663, 5.492], [8.886, 5.684, 6.957], [4.841, 8.465, 10.873], [0.88, 9.205, 12.155], [5.036, 6.855, 11.259], [1.88, 10.378, 6.407], [3.221, 8.555, 11.114], [0.018, 2.619, 10.73], [1.257, 6.002, 9.719], [4.791, 5.529, 7.624], [2.192, 5.154, 13.144], [5.447, 9.779, 11.701], [1.972, 9.331, 7.64], [1.638, 6.504, 6.685], [8.204, 3.846, 10.665], [0.557, 1.294, 12.88], [4.183, 5.448, 10.931], [9.27, 1.555, 6.357], [6.573, 7.714, 5.614], [0.949, 7.486, 10.26], [0.367, 1.914, 6.08], [4.869, 4.063, 5.429], [6.736, 1.721, 11.565], [4.868, 2.918, 7.763], [9.285, 6.987, 6.075], [3.149, 9.836, 8.632], [6.694, 4.151, 12.892], [9.59, 3.572, 8.401], [6.321, 9.27, 5.142], [5.266, 0.96, 11.59], [9.541, 9.507, 7.983], [2.02, 0.652, 10.775], [3.066, 2.214, 5.841], [2.811, 5.689, 10.068], [0.346, 6.641, 5.684], [4.992, 4.052, 19.688], [8.53, 4.302, 19.734], [1.788, 8.131, 18.791], [3.234, 0.677, 22.427], [6.712, 0.438, 20.339], [8.484, 9.768, 21.948], [5.106, 9.822, 19.804], [6.733, 7.363, 23.961], [10.317, 1.886, 18.632], [10.333, 3.184, 20.172], [10.34, 5.723, 20.286], [5.385, 9.084, 16.543], [10.234, 5.924, 22.438], [3.23, 4.55, 23.911], [8.487, 3.26, 23.534], [3.912, 7.715, 16.717], [4.985, 8.511, 23.532], [6.999, 8.769, 19.004], [1.485, 7.04, 22.145], [4.982, 1.795, 22.141], [4.984, 7.042, 22.143], [3.232, 9.801, 23.895], [8.633, 7.736, 14.344], [8.46, 9.963, 19.747], [10.281, 0.558, 20.332], [8.876, 0.541, 18.197], [8.469, 6.013, 18.514], [10.0, 8.588, 19.803], [10.232, 7.362, 23.961], [3.234, 5.924, 22.438], [3.173, 2.986, 19.885], [1.567, 4.293, 19.784], [9.648, 7.842, 16.96], [4.748, 10.478, 17.885], [6.733, 5.927, 22.435], [3.152, 1.832, 17.938], [10.238, 2.11, 23.954], [4.577, 1.519, 12.966], [8.484, 8.514, 23.533], [5.014, 5.555, 18.241], [8.489, 4.519, 21.955], [1.488, 1.794, 22.136], [1.479, 9.766, 21.947], [9.064, 3.328, 17.998], [6.736, 9.806, 23.904], [1.464, 5.701, 18.169], [4.989, 9.767, 21.949], [10.239, 4.552, 23.912], [1.375, 9.778, 19.811], [3.234, 2.107, 23.961], [6.686, 5.736, 20.361], [1.478, 3.017, 17.979], [4.98, 4.516, 21.955], [4.983, 3.26, 23.536], [6.688, 7.284, 16.629], [6.734, 4.553, 23.906], [3.292, 6.797, 18.406], [6.578, 6.815, 18.701], [10.361, 6.994, 18.665], [3.19, 5.626, 20.224], [8.482, 7.043, 22.144], [10.236, 0.675, 22.428], [6.734, 2.113, 23.957], [1.484, 8.51, 23.532], [6.734, 0.677, 22.429], [3.236, 7.36, 23.964], [10.233, 9.804, 23.903], [8.485, 1.794, 22.141], [6.818, 3.279, 19.724], [3.295, 1.656, 15.778], [1.487, 3.259, 23.534], [1.484, 4.515, 21.953], [3.26, 0.129, 20.221], [8.215, 10.317, 13.414], [4.847, 9.954, 14.881], [6.954, 1.922, 16.995], [3.815, 0.757, 14.399], [7.332, 9.649, 16.043], [8.084, 6.496, 12.051], [0.14, 4.366, 15.887], [8.208, 8.098, 15.955], [4.717, 2.974, 17.933], [1.432, 0.492, 18.242], [4.696, 7.918, 19.389], [2.39, 5.273, 14.679], [1.474, 8.092, 15.236], [5.071, 4.858, 15.261]]}, "structure_after_r2SCAN": {"cell_angstrom": [10.5, 10.5, 29.0], "elements": "O O Si O O O O O O Si Si O Si Si Si O O O Si O O O Si O O O Si Si O O Si O O O Si O Si O O Si O O O O O Si O Si O Si Si O O Si Si Si O O O O O Si O O O O Si Si O O O O Hf Hf O Hf O O Hf O Hf O O Hf Hf O Hf O Hf O O O O O O Hf O O O O O Hf O Hf O O Hf Hf O O Hf O O O O O O O O O Hf O O O O Hf O O Hf Hf Hf O O Hf O Hf Hf O O O O O Hf O O Rb O Rb Ge O Rb Rb Ge O O O O Rb Rb", "tags": "100001000111110101000100000111101001000111011101100111001001000100101010111212121111222121222211111122111121212122212122121122121111222222221122111111111111111", "positions_angstrom": [[5.162, 4.463, 9.996], [2.27, 1.735, 8.226], [4.449, 5.534, 6.029], [8.019, 7.15, 5.036], [8.524, 3.012, 6.261], [0.074, 5.114, 10.305], [5.318, 6.712, 5.288], [0.569, 9.319, 8.476], [6.514, 10.289, 7.526], [3.058, 0.794, 9.413], [1.822, 7.959, 11.561], [5.656, 8.506, 9.394], [0.199, 2.68, 12.314], [1.815, 0.178, 12.282], [6.81, 8.898, 8.344], [9.129, 2.574, 12.788], [5.598, 1.404, 5.663], [8.317, 9.047, 8.99], [6.651, 0.181, 5.928], [6.735, 7.722, 7.234], [9.37, 0.597, 7.68], [2.88, 10.298, 13.416], [8.494, 4.187, 7.373], [1.124, 5.967, 8.152], [9.398, 8.479, 6.727], [2.342, 7.92, 7.005], [1.857, 1.486, 6.639], [9.761, 3.745, 9.987], [4.551, 1.133, 10.057], [1.919, 6.671, 12.524], [7.676, 2.96, 12.0], [7.057, 4.287, 8.074], [3.625, 4.716, 12.254], [2.818, 5.676, 5.935], [5.484, 4.293, 8.418], [1.031, 4.011, 12.743], [4.62, 2.615, 6.161], [8.17, 0.663, 5.492], [8.886, 5.684, 6.957], [4.877, 8.398, 10.823], [1.019, 9.248, 12.141], [5.059, 6.799, 11.229], [1.88, 10.378, 6.407], [3.277, 8.537, 11.055], [0.142, 2.582, 10.68], [1.287, 6.003, 9.724], [4.791, 5.529, 7.624], [2.255, 5.129, 13.126], [5.584, 9.689, 11.567], [1.972, 9.331, 7.64], [1.638, 6.504, 6.685], [8.301, 3.774, 10.679], [0.839, 1.314, 12.894], [4.19, 5.407, 10.911], [9.27, 1.555, 6.357], [6.573, 7.714, 5.614], [0.991, 7.485, 10.268], [0.367, 1.914, 6.08], [4.869, 4.063, 5.429], [6.959, 1.555, 11.373], [4.868, 2.918, 7.763], [9.285, 6.987, 6.075], [3.149, 9.836, 8.632], [6.792, 3.867, 12.888], [9.59, 3.572, 8.401], [6.321, 9.27, 5.142], [5.463, 0.858, 11.432], [9.541, 9.507, 7.983], [2.188, 0.687, 10.781], [3.066, 2.214, 5.841], [2.84, 5.655, 10.023], [0.346, 6.641, 5.684], [5.873, 3.688, 19.322], [9.381, 3.927, 19.333], [2.65, 7.751, 18.354], [4.124, 0.311, 22.002], [7.603, 0.068, 19.899], [9.374, 9.402, 21.523], [6.032, 9.404, 19.394], [7.623, 6.997, 23.536], [11.167, 1.529, 18.199], [11.156, 2.815, 19.766], [11.196, 5.367, 19.869], [6.087, 8.701, 16.085], [11.124, 5.558, 22.013], [4.12, 4.184, 23.487], [9.378, 2.894, 23.11], [4.702, 7.285, 16.272], [5.876, 8.145, 23.107], [7.892, 8.349, 18.68], [2.376, 6.674, 21.721], [5.873, 1.429, 21.716], [5.875, 6.676, 21.718], [4.122, 9.435, 23.47], [9.39, 7.382, 13.982], [9.349, 9.595, 19.33], [11.155, 0.197, 19.901], [9.763, 0.123, 17.745], [9.33, 5.613, 18.06], [10.895, 8.215, 19.399], [11.123, 6.996, 23.536], [4.124, 5.558, 22.013], [4.053, 2.631, 19.632], [2.409, 3.92, 19.399], [10.387, 7.566, 16.613], [5.616, 10.049, 17.48], [7.623, 5.561, 22.01], [4.019, 1.366, 17.892], [11.128, 1.744, 23.53], [4.83, 1.414, 12.81], [9.374, 8.148, 23.108], [5.865, 5.149, 17.817], [9.379, 4.153, 21.53], [2.378, 1.428, 21.711], [2.37, 9.4, 21.523], [9.899, 2.944, 17.579], [7.626, 9.44, 23.479], [2.306, 5.316, 17.786], [5.88, 9.401, 21.524], [11.129, 4.186, 23.487], [2.22, 9.385, 19.39], [4.124, 1.741, 23.536], [7.568, 5.36, 19.926], [2.385, 2.606, 17.738], [5.87, 4.15, 21.531], [5.874, 2.894, 23.111], [7.49, 6.969, 16.227], [7.625, 4.187, 23.481], [4.129, 6.38, 18.001], [7.421, 6.427, 18.268], [11.216, 6.618, 18.264], [4.071, 5.264, 19.805], [9.373, 6.677, 21.719], [11.126, 0.309, 22.003], [7.624, 1.747, 23.532], [2.374, 8.144, 23.108], [7.624, 0.311, 22.004], [4.127, 6.994, 23.539], [11.124, 9.438, 23.478], [9.376, 1.428, 21.716], [7.694, 2.898, 19.358], [3.996, 1.356, 15.659], [2.377, 2.893, 23.109], [2.374, 4.149, 21.528], [4.154, -0.159, 19.702], [8.713, 9.962, 12.931], [5.326, 9.599, 14.486], [7.774, 1.525, 16.619], [4.3, 0.481, 14.243], [8.011, 9.334, 15.534], [7.865, 6.283, 12.152], [-0.13, 4.576, 15.485], [8.974, 7.828, 15.577], [5.573, 2.52, 17.654], [2.249, 0.055, 17.803], [5.566, 7.528, 18.919], [2.456, 5.208, 14.654], [2.229, 8.105, 15.229], [5.026, 4.108, 15.133]]}, "run_times": ["melt and quench of 2 cells with the learned potential PET-MAD, 64 runs (159 atoms): 2,054 to 6,371 s each on 4 vCPUs (AMD EPYC, Intel Xeon).", "r²SCAN relaxation, 125 runs (159 atoms): 105 to 773 s each on 16 vCPUs (AMD EPYC, Intel Xeon).", "HSE06 single point, 4 runs (159 atoms): 440 to 1,208 s each on 16 vCPUs (AMD EPYC, Intel Xeon)."]}